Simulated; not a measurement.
{"formula": "Ni5Ga3", "space_group": "Cmmm", "property": "electron–phonon coupling and superconductivity", "method": {"name": "Harmonic phonons and their coupling to the electrons by linear response in r²SCAN, without spin–orbit coupling, and then the isotropic Eliashberg equations, with an assumed μ* of 0.13, the conventional value (arXiv:cond-mat/9604124), which we take at the phonons' root mean square energy", "program": "dft", "known_error": "In our tests on 39 superconductors it gave 0.3 to 5.5 times the measured transition temperature, and typically 1.3 times, on 20 its λ was typically 1.5 times the value inferred from experiment, and a few metals that hardly superconduct, or don't, got transitions of up to 12 K."}, "notes": ["The mesh of phonons stands for a supercell 11 Å wide. The electrons' smearing of 0.4 eV, with which the phonons were calculated, can hide a weak charge-density wave. For the sums over the Fermi surface, the phonons and their coupling were interpolated onto a much denser mesh.", "A transition temperature of zero means that none was found down to 0.1 K."], "caution": "Some of these results are doubtful; see the notes after them.", "values": {"electron_phonon_coupling_lambda": 0.18, "lambda_by_the_element_that_moves": {"Ni": 0.11, "Ga": 0.07}, "three_lowest_branches_share_of_lambda_percent": 24, "most_strongly_coupled_share_of_the_zone_that_gives_half_of_lambda_percent": 45, "superconducting_temperature_K": 0.0, "superconducting_temperature_at_other_mu_star_K": {"0.10": 0, "0.16": 0}, "superconducting_temperature_anisotropic_K": 0.0, "sommerfeld_coefficient_with_phonon_enhancement_mJ_per_K2_per_mol_of_formula_units": 10, "states_of_both_spins_at_fermi_level_per_eV_per_atom": 0.47, "plasma_energy_eV": 4.1, "root_mean_square_fermi_speed_1e6_m_per_s": 0.4, "coupling_weighted_logarithmic_mean_phonon_energy_meV": 18, "coupling_weighted_root_mean_square_phonon_energy_meV": 21, "lambda_times_mean_square_phonon_energy_meV2": 79, "phonon_energy_below_which_half_of_lambda_lies_meV": 19, "highest_phonon_energy_meV": 37}, "structure": {"cell": {"a": 6.686, "b": 7.436, "c": 3.699}, "sites": [["Ni", "2a", 0, 0, 0], ["Ni", "4e", 0.25, 0.25, 0], ["Ni", "4h", 0.2749, 0, 0.5], ["Ga", "2b", 0.5, 0, 0], ["Ga", "4j", 0, 0.219, 0.5]], "relaxed_in": "r²SCAN", "starting_structure": "a measured one from the Crystallography Open Database"}, "ground_state": {"method": "r²SCAN", "program": "dft", "energy_above_hull_meV_per_atom": 0, "magnetic_order": "none"}, "notes_on_the_results": {"notes": ["With an eighth of the points on the mesh for the Fermi surface, λ comes out 4% higher. The full mesh's density of states is within 3% of the converged one. The phonons' own mesh wasn't refined. The phonons were calculated directly at none of the wavevectors that would double the primitive cell, so an instability there could be missed."]}, "run_times": {"this_property": ["r²SCAN single point, 2 runs (8 atoms): 5 s (90 k-points) and 21 s (1,000 k-points) on 4 vCPUs (AMD EPYC).", "r²SCAN relaxation (8 atoms, 448 k-points, 4 steps): 10 s on 16 vCPUs (AMD EPYC).", "r²SCAN DFPT electron–phonon coupling with its ground state, Boltzmann resistivity and Eliashberg equations (8 atoms, 9×9×9 k-mesh, 3×3×3 q-mesh, 22×22×22 fine k- and q-mesh): 2.7 h on 60 vCPUs (Intel Xeon).", "Together these used 164 vCPU-hours."]}}